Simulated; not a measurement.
{"formula": "Ag2ZnGeS4", "space_group": "I-4", "property": "point defect", "of": {"defect": "V on Zn's site"}, "method": {"name": "DD-RSH-CAM supercell at one k-point, with the atoms held where r²SCAN left them after a search in PBEsol, and corrected for its size", "program": "Our DFT code for the hybrid's energies, with VASP 6.6.1 for the search and the defect's orbitals, our DFT code for the band gap and the permittivities, and pydefect 0.10.1 for the correction", "known_error": "Only four levels of V to Ni in semiconductors were checked, which were 0.5 eV from measured ones on average and up to 1.2. Those checks against measurement, and any on this hybrid's levels in the notes, took its energies from VASP, and weren't repeated with our DFT code's, which are used here."}, "notes": ["Charges from +3 to −3 were calculated, in a supercell of 48 atoms whose images lie 10.5 Å apart. There, at one mean-value k-point, away from Γ, VASP relaxed 38 defect structures with PBEsol, and then, with r²SCAN, the best at each charge that the defect held. A relaxation stops, often at its first step in the second functional, once it is predicted to gain under 4 meV more in the first or 8 meV in the second, and that gain is counted. One that runs out of steps may have up to 50 meV left. The size correction (after Kumagai and Oba) uses a static permittivity of 9.1 to 9.2 by axis.", "Where V has a partly filled d or f shell, its levels are less sure, since its structures and spins come from semilocal functionals, and a hybrid too can misplace such a shell.", "Only the nearest neighbours are listed, so longer bonds may be left out.", "The remaining notes are on the crystal's structure and ground state.", "r²SCAN puts Cu's and Ag's filled d levels too high, so such a compound's gap is typically 0.6 to 1.1 eV too narrow, and can close."], "structure": {"cell": {"a": 5.743, "c": 10.414}, "sites": [["Ag", "2a", 0, 0, 0], ["Ag", "2c", 0, 0.5, 0.25], ["Zn", "2b", 0, 0, 0.5], ["Ge", "2d", 0, 0.5, 0.75], ["S", "8g", 0.2101, 0.2598, 0.6275]], "relaxed_in": "r²SCAN", "starting_structure": "a calculated one from the Materials Project"}, "values": {"host_band_gap_eV": 2.68, "stable_charges": [1, 0], "transition_levels": [{"charges": "+1/0", "above_valence_band_eV": 1.58, "below_conduction_band_eV": 1.1}]}, "ground_state": {"method": "r²SCAN", "program": "our DFT code", "energy_above_hull_meV_per_atom": 0, "magnetic_order": "none"}, "notes_on_the_results": {"notes": ["VASP then ran DD-RSH-CAM on seven of the defect's structures and on the perfect cell, with the atoms held. Those are the states that were stable in r²SCAN or might become so, with any other spin that lay lowest in PBEsol but that neither of the two could hold, and the hybrid hasn't tested any other charge. The valence-band top is the perfect cell's highest level, moved by r²SCAN's step from its k-point to the true top, and the gap of 2.7 eV is DD-RSH-CAM's by our DFT code. DD-RSH-CAM's share of exact exchange falls from 100% at short range to 15% at long range, which is the inverse of the crystal's electronic permittivity, and is half way between at 0.4 Å. Our DFT code then ran each of VASP's DD-RSH-CAM supercells again, with its own PAW files, starting from VASP's spins, and sought no other spin. The hybrid's energies and forces, the potentials for its size corrections and the perfect cell's levels are all our DFT code's. VASP's runs give only the shapes and heights of the defect's orbitals, which decide whether a state counts, and the atoms' shares of the spin.", "As the Fermi level rises through the gap, the defect's charge goes from +1 to 0. (+1/0) lies 1.58 eV above the valence-band top and 1.10 eV below the conduction-band bottom. No negative state was found to be stable in the gap.", "Counting from the valence-band top, the study from r²SCAN's energies, in HSE06's gap of 2.2 eV, has (+2/+1) at 0.12 eV; (+1/0) at 1.49 eV. That puts (+2/+1) 2.04 eV and (+1/0) 0.66 eV below HSE06's conduction-band bottom.", "At a charge of +1, with two unpaired electrons and 92% of the atoms' spin on one V, it has 4 S at 2.32 Å, where Zn had 4 S at 2.33 Å. At a charge of 0, with three unpaired electrons and 94% of the atoms' spin on one V, it has 4 S at 2.37 Å, where Zn had 4 S at 2.33 Å."]}, "run_times": {"this_property": ["Our DFT code, r²SCAN DFPT permittivity and Born charges with their ground state (8 atoms, 128 k-points, further k-points of its own for the field's response): 32 s on 16 vCPUs (AMD EPYC).", "Our DFT code, RPA@r²SCAN dielectric matrix at one q-point with its ground state (8 atoms, 4 k-points, 717 empty bands, 150 eV screening cutoff): 10 s on 16 vCPUs (AMD EPYC).", "Our DFT code, DD-RSH-CAM single point (8 atoms, 5×5×5 k-mesh): 62 s on 16 vCPUs (AMD EPYC).", "Our DFT code, DD-RSH-CAM's screened stand-in single point with band energies (8 atoms, 5×5×5 k-mesh, bands at 2 k-points): 2.0 min on 16 vCPUs (AMD EPYC).", "Our DFT code, r²SCAN single point (8 atoms, 4×4×4 k-mesh): 9 s on 4 vCPUs (Intel Xeon Platinum 8375C).", "Our DFT code, HSE06 single point with band energies (8 atoms, 5×5×5 k-mesh, bands at 2 k-points): 73 s on 16 vCPUs (AMD EPYC).", "Our DFT code, r²SCAN single point with band energies (8 atoms, 5×5×5 k-mesh, bands at 4 k-points): 8 s on 4 vCPUs (AMD EPYC).", "Our DFT code, r²SCAN DFPT Γ-point phonons, permittivity and Born charges with their ground state (8 atoms, 128 k-points, further k-points of its own for the field's response): 2.9 min on 4 vCPUs (Intel Xeon Platinum 8375C).", "pydefect, finite-size charge corrections, 56 runs: 1 to 4 s each on 4 vCPUs, summing to 2.3 min.", "Our DFT code, DD-RSH-CAM single point of a supercell, 8 runs (48 atoms, 1 k-point): from 3.0 min to 16 min (spin-polarised) on 4 vCPUs (Intel Xeon), summing to 74 min.", "Its runs, timed or not, include those on the perfect crystal, and the semilocal search for the defect's structures."]}}